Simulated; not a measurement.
{"formula": "CaVF6", "space_group": "C2/m", "property": "effective masses", "method": {"name": "r²SCAN+U without spin–orbit coupling or phonons, as the bare bands' conductivity masses, averaged over each edge's carriers at 300 K", "program": "The DFT code and BoltzTraP2 26.3.1"}, "notes": ["A carrier's mass is the harmonic mean over directions.", "The distance to the next band is the least at one k-point, among the states within 0.1 eV of the edge.", "A density-of-states mass is that of one band with both spins which would hold as many carriers.", "The moments are held in their order, which a real crystal may have lost at 300 K. Another order, even of nearly the same energy, can halve or double a heavy mass.", "Values are capped at 50 mₑ. A heavier mass is only rough, and the interpolation's noise can make it far too light.", "These masses can depend strongly on the U, and with the same U two codes differed by a quarter in one of our tests. Real carriers in such a crystal may hop as small polarons, which are left out.", "Coordinates of k are in the reciprocal axes of the conventional cell.", "The remaining notes are on the crystal's structure and ground state.", "In our tests on five chlorides and bromides, the gap in r²SCAN with a U was up to 1.5 eV too narrow. We have tested no fluoride, whose gap may be several eV too narrow.", "r²SCAN+U can choose the wrong magnetic order, or give one to a crystal that really has none.", "A U can give moments to a compound with one d electron that really has none, as it does the metal SrVO₃, and VO₂, whose ions really pair."], "caution": "Some of these results are doubtful; see the notes after them.", "values": {"electron_mass_mₑ": 13, "electron_masses_by_direction_mₑ": {"along b": 9.9, "at 9° from c": 12, "at 9° from the normal to the bc plane": 24}, "electron_density_of_states_mass_mₑ": 11, "effective_density_of_conduction_states_at_300_K_per_cm3": 9.4e+20, "conduction_bottom_at": "Γ", "distance_to_the_next_conduction_band_of_its_spin_eV": 0.0, "distance_to_the_conduction_bottom_of_the_other_spin_eV": 0.72, "hole_mass_mₑ": 26, "hole_masses_by_direction_mₑ": {"at 27° from the normal to the bc plane": 13, "along b": 39, "at 8° from [10−1]": "over 50"}, "hole_density_of_states_mass_mₑ": 19, "effective_density_of_valence_states_at_300_K_per_cm3": 2e+21, "valence_top_at": "near k = (0.43, 0, 0.29)", "distance_to_the_next_valence_band_of_its_spin_eV": 2.65, "distance_to_the_valence_top_of_the_other_spin_eV": 2.73}, "structure": {"cell": {"a": 9.692, "b": 5.831, "c": 5.559, "beta": 125.15}, "sites": [["Ca", "2a", 0, 0, 0], ["V", "2d", 0, 0.5, 0.5], ["F", "4i", 0.2748, 0, 0.3705], ["F", "8j", 0.0464, 0.274, 0.767]], "relaxed_in": "r²SCAN+U (U = 1 eV on V)", "starting_structure": "a calculated one from the Open Quantum Materials Database"}, "ground_state": {"method": "r²SCAN+U", "program": "dft", "energy_above_hull_meV_per_atom": 0, "magnetic_order": "ferromagnetic", "kind_of_order_is_decided_in_this_method": false}, "notes_on_the_results": {"notes": ["Holes, whose edge lies at a point near k = (0.43, 0, 0.29): 13.2 mₑ at 27° from the normal to the bc plane, 38.9 along b and 86 at 8° from [10−1], with a harmonic mean of 26.5. Their density-of-states mass, that of one band with both spins which would hold as many carriers as all their valleys do, is 18.7 mₑ. At the edge's own wavevector, the next band of its spin lies 2.80 eV lower. Among the states within 0.1 eV of the edge, that vertical distance falls to about 2.65 eV. The other spin's edge lies about 2.73 eV lower.", "HSE06 puts the conduction bottom at zone-boundary point k = (1, 0, 0), so the electrons' masses may differ from these.", "HSE06 puts the valence top at zone-boundary point k = (1, 0, 0), so the holes' masses may differ from these.", "The gap of these bands, 1.40 eV, is well under HSE06's, 3.32, but HSE06 can overstate the gaps of such compounds, so either may be the nearer.", "The remaining notes are on the crystal's structure and ground state.", "The crystal's relaxation moved far from the starting structure.", "The magnetic order is undecided, since the lowest states are too close to rank with confidence.", "The gap depends on the order: in r²SCAN+U and on the same k-points, another state, with opposed spins and no net moment, has a gap that is 0.06 eV wider."], "on_the_method": {"known_error": "We have no test on magnets or on bands as narrow as its electrons' and holes', whose masses depend strongly on the functional and the U, and whose real carriers often hop as small polarons."}}, "run_times": {"this_property": ["r²SCAN+U single point with band energies, 5 runs (8 atoms, 320 k-points, spin-polarised): from 9 s (bands at 1 k-point) to 18 s (bands at 320 k-points) on 16 vCPUs (AMD EPYC), summing to 74 s.", "BoltzTraP2, band interpolation and Boltzmann transport (8 atoms, 3 bands, 373 irreducible k-points): 4 s on 4 vCPUs (AMD EPYC).", "Together these used 20 vCPU-minutes."]}}